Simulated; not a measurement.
{"formula": "Zr2AlSb3", "space_group": "P-4m2", "property": "optical response and colour of a metal", "method": {"name": "r²SCAN", "program": "dft", "known_error": "In our tests on 21 metals, its reflectance near 633 nm missed the measured one by 4 percentage points in the median, but by 19 to 28 in copper, TiN and AuAl₂, and in an earlier test by 38 in VN."}, "notes": ["The spectrum is that of independent particles, without local fields or spin–orbit coupling. The free electrons' damping isn't calculated, but taken as 0.1 eV. The transitions between bands are smeared by 0.1 eV, and their lifetimes, which would smooth peaks and dips, are left out.", "A reflectance is a flat surface's at normal incidence, and the colour is that of its mirror reflection in daylight. They and ε are means over polarisations. The film is free-standing and has that mean ε, and the sunlight is AM1.5G. The sphere is far smaller than the wavelength, and a value for a range is a mean over photon energy. The dip is the lowest clear local minimum from 390 to 750 nm, and its place is only rough.", "The lowest plasmon is taken as the first energy at which ε₁ rises through zero with an ε₂ under 2, or under 5 if that zero is sharp. The strongest peak of energy loss can lie far higher. Over 8 eV ε₁ often grazes zero, so the plasmon can be many eV wide, and another zero could have counted. Its energy hasn't been tested against measurement."], "values": {"unscreened_plasma_energy_of_free_electrons_eV": 3.75, "least_unscreened_plasma_energy_over_polarisations_eV": 1.58, "polarisation_of_plasmon_and_onset": "across c", "lowest_plasmon_eV": 16.88, "interband_onset_eV": null, "reflectance_percent": {"450 nm": 48, "550 nm": 46, "633 nm": 42, "650 nm": 42}, "permittivity_at_633_nm": {"ε1": 12, "ε2": 13}, "dip_in_reflectance": {"wavelength_nm": 650, "reflectance_percent": 42}, "interband_ε2": {"0.5 eV": 27, "0.75 eV": 19, "1 eV": 16, "1.25 eV": 15, "1.5 eV": 13, "2 eV": 13, "3 eV": 20, "5 eV": 15}, "colour_CIELAB": {"L*": 73, "a*": -2, "b*": -3, "C*": 4}, "sunlight_absorbed_by_an_opaque_piece_percent": 52, "daylight_through_a_10_nm_film_percent": 26, "width_of_hyperbolic_range_eV": 0.0, "absorption_of_a_small_sphere_in_water_um2_per_um3": {"400 to 700 nm": 8.8, "700 to 1350 nm": 5.7}, "mean_interband_ε2_from_800_to_2500_nm": 17}, "structure": {"cell": {"a": 3.939, "c": 8.789}, "sites": [["Zr", "2g", 0, 0.5, 0.2627], ["Al", "1a", 0, 0, 0], ["Sb", "1b", 0.5, 0.5, 0], ["Sb", "2g", 0, 0.5, 0.6173]], "relaxed_in": "r²SCAN", "starting_structure": "a calculated one, made by putting other elements into a structure from the Materials Project or the Crystallography Open Database and relaxing it with the learned potential PET-OMat"}, "ground_state": {"method": "r²SCAN", "program": "dft", "energy_above_hull_meV_per_atom": 0, "magnetic_order": "none"}, "notes_on_the_results": {"notes": ["The free electrons' plasma energy is 3.75 eV (4.5 across c and 1.6 along c). The plasmon is given for light polarised across c, where the crystal conducts best. That polarisation's ε₁ first rises through zero at 1.04 eV, but with an ε₂ of 17 that is too damped to count as a plasmon. The lowest zero that is sharp, or has little loss, is the plasmon at 16.88 eV.", "Up to 8 eV, the mean ε₂ of the transitions between bands has a local peak of 22 at 3.3 eV. For light polarised across c, the ε₂ of the transitions between bands is already over 1 at 0.3 eV, the lowest energy that is looked at, so no onset is given. A clear window, in which it stays under 1 just above the plasmon, is looked for only where the plasmon lies under 5 eV.", "At 633 nm, depending on the polarisation, it reflects 41% across c and 45% along c, a contrast of 4 points.", "The absorption of a small sphere of it in water has no strong, clear peak between 0.5 and 5 eV, but rises to 36 μm² per μm³ by 5 eV. The sphere's plasmon needs ε₁ near −3.5 and a small ε₂.", "From 3.69 eV to 4.50 eV, ε₁ is negative for one polarisation and positive for another, and that is the widest of several such stretches. But to count as hyperbolic it has to be larger in size than ε₂ in both, and no such range is 0.05 eV wide. Within that stretch it comes nearest at 4.12 eV, where ε is 1.7 + 17i across c and −3.4 + 15i along c."]}, "run_times": {"this_property": ["r²SCAN single point with independent-particle optics (6 atoms, 432 k-points, 49 empty bands, k·p interpolation between the k-points): 6.3 min on 4 vCPUs (AMD EPYC)."]}}